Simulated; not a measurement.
{"title": "Selective deposition: binding and first reactions of MoO₂Cl₂ [dichlorodioxomolybdenum] on GaN(0001), with OH on three in four of the top Ga atoms and H₂O on the rest", "notation": "A star marks what is bound to the surface.", "series": [{"series": "Selective deposition: MoO₂Cl₂ [dichlorodioxomolybdenum] on each surface", "what_changes": "the surface"}, {"series": "Selective deposition: each precursor on GaN(0001), with OH on three in four of the top Ga atoms and H₂O on the rest", "what_changes": "the precursor"}], "method": {"slab": "The slab was cut from the bulk crystal, with 4 bilayers, and H on three in four of the back's N atoms, which fills its bands. The lowest 2 bilayers and those H are held. The top's arrangement is the lowest in DFT of several that annealing with the learned potential PET-MAD-S proposed. For this record DFT relaxed all but the 57 held atoms of the slab's 132 (Ga₄₈N₄₈H₂₄O₁₂), in a periodic cell of 11.01 by 11.01 Å at 120° (1.05 nm²) that is 30 Å high.", "dft": "Plane-wave PAW DFT, with a cutoff of 540 eV (around which the plane waves fade out), a 2×2 mesh of k-points shifted from Γ by 0.5 and 0.5 of a step, Gaussian smearing of 0.01 eV and a dipole correction. Each gas is one molecule in a box, at the same cutoff. Structures were converged on r²SCAN+rVV10's own forces, to 0.03 eV/Å unless a doubt says otherwise, by our optimiser, in which a learned potential only chooses the next point. Each energy is then a single point with a search for lower electronic states, magnetic ones included. The values in HSE06-D3(BJ), optB88-vdW, rev-vdW-DF2 and ωB97M-V are such single points on r²SCAN+rVV10's structures, and not those methods' own minima or saddles.", "search_for_poses": "Poses of the whole molecule were proposed by the learned potential PET-MAD-S 1.6.0 and another learned potential, from 208 starts and by brief heating. DFT relaxed 7 of the lowest. The bound state is the lowest that stayed whole, of those and of the reactions' own starts, and a lower one may exist.", "search_for_reactions": "The sorts of reaction were chosen by rule, from the molecule's groups and the face's sites. Each was searched with the potential PET-MAD (PET-MAD-S 1.6, learned from r²SCAN without spin), with D3(BJ) added, from many docked starts at a few sites of each kind and from the lowest poses, by climbing from half-made bonds and by driving them. A second search with a learned potential proposed further paths. DFT followed the likeliest paths of the likeliest sorts, going by their tops and by how firmly their products are held. A product is its own path's, and a lower one may lie at another site. A saddle has a negative curvature in DFT, and was followed down on both sides. No barrier was searched for between the gas, the bound state and a path's own start, unless its outcome or doubts say so. A lower path, or another reaction altogether, may exist.", "warnings": "The optimiser's points go through the program's interface for dynamics, which can warn of a trajectory's energy whenever the search jumps to an unrelated structure. A real change of electronic state at a given structure shows against its single point, and is then listed as a doubt.", "states": "All of these are r²SCAN+rVV10's, unless a key names another method. An atom's number is its place in the cell, and a bonded neighbour is any atom within about 1.3 times the sum of the covalent radii, which at a saddle can be a mere contact. Energies count from the surface before the step, with any arriving gas far away. An imaginary wavenumber is from DFT's curvature along a direction that the optimiser's model gave, so its size is a lower limit. A slab's gap and edges are those of the whole thin slab at its k-points, surface states and underside included, so they aren't the material's own. Those points omit Γ, so they can overstate even the slab's gap, and serve only to compare states. Where a molecule has no bound empty level, its LUMO is a state of its box. The dipole is the whole cell's, and is positive where its positive end is on top. Lists of vibrations hold the other atoms still, and so can give a smaller imaginary one. Positions are those of the molecule and the atoms that hold it, with the vacuum along +z."}, "known_errors": ["This method's transition states missed our check against measurements: r²SCAN+rVV10 put 18 of 19, mostly of small molecules on silicon and metals, lower against the gas than experiments do, and was off by 0.38 eV on average (76% of their mean size, or 3.7 decades in a rate at 250 °C), and rev-vdW-DF2 by 0.30 eV (59%). A second check judged r²SCAN+rVV10's mean errors by pass marks that we fixed beforehand. Its measurements are mostly of small molecules, and its desorptions mostly of weakly bound ones, near 200 K. The 55 free-energy barriers to desorption from metals were 22% off, mostly too high, which passes, but is no better than guessing one value for all (rev-vdW-DF2 was 30% off, mostly too low, and misses). Without Au and Ag r²SCAN+rVV10's error is 32%, which would miss. The 31 on bare oxides and graphite were 18% off, which passes (rev-vdW-DF2 was 29% off, and misses). The 20 prefactors of desorption were 1.5 decades off, mostly too high, which only just passes, but is no better than guessing one value for all. The 16 free-energy barriers to a first reaction on metals were 26% off, mostly too low, which misses (rev-vdW-DF2 was 26% off, mostly too low, and misses). The 14 free-energy barriers to a layer's decomposition on metals were 51% off, mostly too high, which misses, and is no better than guessing one value for all (rev-vdW-DF2 was 50% off, and misses). The worst was four times too high, in a perfect layer that left its fragments no free site, and 3 more layers gave no value. The 10 chances that a precursor reacts at a collision were 4.2 decades off, too high in 8, which misses, and is no better than guessing one value for all (rev-vdW-DF2 was 4.0 decades off, too high in 8, and misses). About half of those references are our estimates from the dose that saturates a face, whereas the calculation is for its best site. The 12 chances that H₂ or CH₄ reacts at a collision with a metal were 1.6 decades off, too high in 12, which passes (rev-vdW-DF2 was 1.0 decades off, too high in 10, and passes). The 43 full layers' densities were 27% off, which misses. On metals the outcome was right for 42 of 43 molecules that react on heating, and 18 of 27 that leave whole, which misses. Another 5 of its slowest cases hadn't ended. No rate was checked for a precursor of Mo, Ru or Hf, on a native oxide, or for any precursor on a layer.", "In r²SCAN+rVV10, 39 bound states moved by 0.02 eV on average (1% of the binding), and by 0.2 eV at most. The tops of 34 fastest reactions moved by 0.11 eV (11% of the barrier): four were lower by 0.1 to 0.5 eV, and three were higher, the worst by 0.8 and 1.2 eV. Once a slower reaction's top fell by 0.5 eV, which made it the fastest. Both searches share their potentials and their rules for sites, so they can miss the same path.", "Outside the rates, energies are electronic ones, extrapolated to no smearing, with no zero-point, thermal or entropy terms and no spin–orbit coupling. They hold for this slab and coverage, and the slab's size wasn't varied for this case.", "The face is one ideal slab, without steps, defects or impurities other than any that its description names, and it carries one such molecule in each cell.", "These are calculated steps on ideal slabs, and no forecast of whether or where a film grows, even where the methods agree. A rule that we built on such steps called 22 of 50 published cases of selective deposition rightly (44%), where always saying “no selectivity” gets 25.", "The GaN slab isn't in its lowest form. The values here count from the slab as it was prepared, unless they say otherwise."], "doubts": ["The slab is undoped, so the field of the crystal's spontaneous polarisation isn't screened by carriers.", "Some of these results are doubtful; see the notes after them."], "binding": {"value": {"quantity": "adsorption energy, which is negative where it binds. With its sign turned it's the barrier to desorption, if none lies in the way of adsorption", "eV": {"r²SCAN+rVV10": -1.63, "HSE06-D3(BJ)": -1.64, "optB88-vdW": -1.31, "rev-vdW-DF2": -1.14, "ωB97M-V": -1.47}, "agreement": "The slab's 5 methods with dispersion agree on the sign, and span 0.50 eV, or 31% of r²SCAN+rVV10's value."}, "relaxed_poses_above_the_lowest_in_r²SCAN+rVV10_eV": "0.00, 0.00, 0.00, 0.23, 0.55, 0.61, 0.69. These are the relaxations' own energies, before any search for a lower magnetic state.", "held_by": "2 bonds between its Mo and the face's O, 1 bond between its O and the face's Ga, 4 hydrogen bonds between its Cl and the face's H and 1 hydrogen bond between its O and the face's H", "shortest_distances_Å": {"its Mo to the face's O": 1.8, "its O to the face's Ga": 1.88, "its Cl to the face's H": 2.08}, "its_most_stretched_bond": "Mo–Cl, by 11%", "states": {"the surface alone": {"bonded_neighbours_Å": {"Ga93": "O125 1.84, N77 1.95, N80 1.95, N81 1.95", "O125": "H126 0.96, Ga93 1.84"}, "bader_charges_e": {"Ga93": 1.74, "O125": -1.25}, "gap_eV": {"r²SCAN+rVV10": 3.03, "HSE06-D3(BJ)": 3.76}, "band_edges_from_the_vacuum_eV": {"r²SCAN+rVV10": {"highest_filled": -6.6, "lowest_empty": -3.56}, "HSE06-D3(BJ)": {"highest_filled": -7.2, "lowest_empty": -3.44}}, "dipole_e_Å": -1.27}, "the free molecule": {"bonded_neighbours_Å": {"Mo133": "O135 1.68, O134 1.68, Cl137 2.25, Cl136 2.25", "O134": "Mo133 1.68"}, "bader_charges_e": {"Mo133": 2.46, "O134": -0.75}, "homo_lumo_gap_eV": {"r²SCAN+rVV10": 4.18, "HSE06-D3(BJ)": 5.28}}, "the bound molecule": {"bonded_neighbours_Å": {"Ga93": "O134 1.88, N81 1.93, N80 1.93, N77 1.94", "O125": "Mo133 1.80, Ga89 1.94", "Mo133": "O135 1.68, O125 1.80, O134 1.86, O122 2.33, Cl136 2.44, Cl137 2.50", "O134": "Mo133 1.86, Ga93 1.88"}, "bader_charges_e": {"Ga93": 1.74, "O125": -1.08, "Mo133": 2.68, "O134": -1.14, "sum over the atoms from the gas": -0.48}, "gap_eV": {"r²SCAN+rVV10": 2.43, "HSE06-D3(BJ)": 3.33}, "dipole_e_Å": -1.68}}, "vibrations": {"method": "r²SCAN+rVV10, harmonic, with imaginary wavenumbers written as negative", "moving_atoms": "H7Cl2MoO7", "zero_point_energy_less_the_reactants_eV": 0.02, "wavenumbers_per_cm": [3822, 3773, 3678, 3600, 2908, 2320, 1728, 1608, 1410, 1237, 1222, 1133, 1010, 988, 956, 887, 855, 840, 790, 702, 606, 586, 562, 529, 521, 475, 465, 432, 426, 397, 393, 384, 334, 307, 281, 257, 249, 243, 233, 222, 213, 195, 169, 165, 158, 144, 134, 113, 91, 67, 59]}, "positions_Å": "N77 0.95 7.93 14.75; N80 3.68 9.55 14.69; N81 0.92 11.10 14.73; Ga89 1.89 6.28 15.49; Ga93 1.86 9.53 15.34; O122 4.38 7.90 17.13; O125 1.64 7.08 17.23; Mo133 2.42 8.26 18.35; O134 2.13 9.68 17.20; O135 1.23 8.48 19.51; Cl136 4.09 9.57 19.56; Cl137 3.45 6.27 19.46"}, "notes_on_the_binding": ["HSE06-D3(BJ)'s values are less sure, since the program warned of the bound molecule (dispersion reference change)."], "reactions": [{"sort": "exchange of its Cl with the face's O–H", "equation": "O–H* + MoO₂Cl₂ → O–MoO₂Cl* + HCl", "reacting_bonds": {"where_the_path's_search_began": "at an OH₂ bonded to one Ga, with that group's own hydrogen", "bonds_to_form": ["H124–Cl136", "Mo133–O122"], "bonds_to_break": ["O122–H124"], "bonds_free_to_break_or_stay": ["Mo133–Cl136"]}, "outcome": "One saddle was found on the path. Another proposed path has a saddle 0.51 eV lower in r²SCAN+rVV10, but was passed over, as its product was poorer or its other stages higher or not found.", "doubts": ["Some of these results are doubtful; see the notes after them."], "values": [{"quantity": "barrier, from the bound molecule to the highest saddle", "eV": {"r²SCAN+rVV10": 1.11, "HSE06-D3(BJ)": 1.1, "optB88-vdW": 1.06, "rev-vdW-DF2": 1.03, "ωB97M-V": 1.24}, "agreement": "The slab's 5 methods with dispersion span 0.21 eV, or 19% of r²SCAN+rVV10's value."}, {"quantity": "energy of the highest saddle, from the reactants apart", "eV": {"r²SCAN+rVV10": -0.52, "HSE06-D3(BJ)": -0.54, "optB88-vdW": -0.24, "rev-vdW-DF2": -0.12, "ωB97M-V": -0.22}, "agreement": "The slab's 5 methods with dispersion agree on the sign, and span 0.42 eV, or 81% of r²SCAN+rVV10's value."}, {"quantity": "reaction energy with all the products on the surface, from the reactants apart", "eV": {"r²SCAN+rVV10": -0.8, "HSE06-D3(BJ)": -0.87, "optB88-vdW": -0.54, "rev-vdW-DF2": -0.4, "ωB97M-V": -0.58}, "agreement": "The slab's 5 methods with dispersion agree on the sign, and span 0.47 eV, or 59% of r²SCAN+rVV10's value."}, {"quantity": "reaction energy with the by-product in the gas, from the reactants apart", "eV": {"r²SCAN+rVV10": -0.38, "HSE06-D3(BJ)": -0.45, "optB88-vdW": -0.14, "rev-vdW-DF2": -0.07, "ωB97M-V": -0.19}, "agreement": "The slab's 5 methods with dispersion agree on the sign, and span 0.38 eV, or 100% of r²SCAN+rVV10's value."}, {"quantity": "desorption energy of the by-product, which includes the surface's relaxation afterwards, with no barrier searched for", "eV": {"r²SCAN+rVV10": 0.42, "HSE06-D3(BJ)": 0.41, "optB88-vdW": 0.39, "rev-vdW-DF2": 0.33, "ωB97M-V": 0.38}, "agreement": "The slab's 5 methods with dispersion agree on the sign, and span 0.09 eV, or 21% of r²SCAN+rVV10's value."}], "notes": ["HSE06-D3(BJ)'s values are less sure, since the program warned of the path's start (dispersion reference change)."], "states": [{"state": "the path's start", "is": "a minimum", "energy_eV": -1.63, "lengths_Å": {"H124–Cl136": 2.56, "Mo133–O122": 2.32, "O122–H124": 0.97, "Mo133–Cl136": 2.42}, "bonded_neighbours_Å": {"O122": "H124 0.97, Ga92 1.85, Mo133 2.32", "H124": "O122 0.97", "Mo133": "O135 1.68, O125 1.81, O134 1.84, O122 2.32, Cl136 2.42, Cl137 2.53", "Cl136": "Mo133 2.42"}, "bader_charges_e": {"O122": -1.29, "H124": 0.61, "Mo133": 2.68, "Cl136": -0.61, "sum over the atoms from the gas": -0.46}, "gap_eV": {"r²SCAN+rVV10": 2.5, "HSE06-D3(BJ)": 3.4}, "dipole_e_Å": -1.68, "other_bonds_since_the_reactants": "Ga88–O115, Ga89–O125, Ga91–O115, Ga93–O134, O109–H126, O111–H123, H112–O129 and O125–Mo133 formed, and Ga93–O125, O111–H112, O122–H123 and O125–H126 parted"}, {"state": "the saddle", "is": "a saddle", "energy_eV": -0.52, "lengths_Å": {"H124–Cl136": 1.44, "Mo133–O122": 1.96, "O122–H124": 1.37, "Mo133–Cl136": 3.29}, "angles_deg": {"O122–H124–Cl136": 157, "Mo133–Cl136–H124": 47, "H124–O122–Mo133": 98, "Cl136–Mo133–O122": 57}, "imaginary_wavenumber_per_cm": 349, "bonded_neighbours_Å": {"O122": "Ga92 1.90, Mo133 1.96", "H124": "Cl136 1.44", "Mo133": "O135 1.68, O125 1.80, O134 1.83, O122 1.96, Cl137 2.58", "Cl136": "H124 1.44"}, "bader_charges_e": {"O122": -1.21, "H124": 0.49, "Mo133": 2.68, "Cl136": -0.56}, "gap_eV": {"r²SCAN+rVV10": 2.61, "HSE06-D3(BJ)": 3.53}, "dipole_e_Å": -1.75, "other_bonds_since_the_reactants": "Ga88–O115, Ga89–O125, Ga91–O115, Ga93–O134, O109–H126, O111–H123, H112–O129 and O125–Mo133 formed, and Ga93–O125, O111–H112, O122–H123 and O125–H126 parted"}, {"state": "the path's end", "is": "a minimum", "energy_eV": -0.8, "lengths_Å": {"H124–Cl136": 1.34, "Mo133–O122": 1.84, "O122–H124": 2.83, "Mo133–Cl136": 3.82}, "bonded_neighbours_Å": {"O122": "Mo133 1.84, Ga92 1.89", "H124": "Cl136 1.34", "Mo133": "O135 1.68, O122 1.84, O134 1.84, O125 1.85, Cl137 2.63", "Cl136": "H124 1.34"}, "bader_charges_e": {"O122": -1.13, "H124": 0.42, "Mo133": 2.69, "Cl136": -0.46}, "gap_eV": {"r²SCAN+rVV10": 2.9, "HSE06-D3(BJ)": 3.77}, "dipole_e_Å": -1.82, "other_bonds_since_the_reactants": "Ga88–O115, Ga89–O125, Ga91–O115, Ga93–O134, O109–H126, O111–H123, H112–O129 and O125–Mo133 formed, and Ga93–O125, O111–H112, O122–H123 and O125–H126 parted"}, {"state": "the surface after the step", "is": "a minimum", "lengths_Å": {"Mo133–O122": 1.84}, "bonded_neighbours_Å": {"O122": "Mo133 1.84, Ga92 1.90", "Mo133": "O135 1.68, O122 1.84, O125 1.84, O134 1.85, Cl137 2.62"}, "bader_charges_e": {"O122": -1.13, "Mo133": 2.69}, "gap_eV": {"r²SCAN+rVV10": 2.84, "HSE06-D3(BJ)": 3.76}, "band_edges_from_the_vacuum_eV": {"r²SCAN+rVV10": {"highest_filled": -7.27, "lowest_empty": -4.42}, "HSE06-D3(BJ)": {"highest_filled": -7.84, "lowest_empty": -4.08}}, "dipole_e_Å": -1.65, "other_bonds_since_the_reactants": "Ga88–O115, Ga89–O125, Ga91–O115, Ga93–O134, O109–H126, O111–H123, H112–O129 and O125–Mo133 formed, and Ga93–O125, O111–H112, O122–H123 and O125–H126 parted"}, {"state": "the leaving gas", "is": "a molecule of HCl", "lengths_Å": {"H124–Cl136": 1.28}, "bonded_neighbours_Å": {"H124": "Cl136 1.28", "Cl136": "H124 1.28"}, "bader_charges_e": {"H124": 0.29, "Cl136": -0.29}, "homo_lumo_gap_eV": {"r²SCAN+rVV10": 7.77, "HSE06-D3(BJ)": 8.29}}], "vibrations_at_its_top": {"method": "r²SCAN+rVV10, harmonic, with imaginary wavenumbers written as negative", "moving_atoms": "H8Cl2MoO7", "zero_point_energy_less_the_reactants_eV": -0.1, "wavenumbers_per_cm": [3820, 3447, 3339, 3097, 3076, 2757, 2323, 1605, 1546, 1269, 1219, 1162, 1151, 1027, 1008, 926, 909, 870, 851, 830, 813, 782, 759, 727, 682, 619, 601, 561, 474, 451, 441, 417, 393, 378, 345, 314, 286, 261, 253, 248, 235, 218, 210, 181, 172, 170, 167, 158, 105, 101, 93, 79, 69, -332]}, "positions_Å": {"the saddle": "Ga92 4.58 7.96 15.38; Ga93 1.86 9.52 15.30; O122 4.34 7.99 17.26; H124 5.06 8.63 18.25; O125 1.43 6.91 17.31; Mo133 2.58 8.03 18.13; O134 2.07 9.50 17.16; O135 2.06 8.50 19.65; Cl136 5.26 9.42 19.44; Cl137 3.49 5.94 19.34", "the surface after the step": "Ga92 4.58 7.97 15.33; Ga93 1.84 9.53 15.29; O122 4.38 8.16 17.21; O125 1.50 6.99 17.35; Mo133 2.75 8.14 18.06; O134 2.03 9.58 17.15; O135 2.61 8.74 19.63; Cl137 3.63 5.99 19.26"}, "notes_on_the_results": {"doubts": ["By the path's start, O111–H112, O122–H123 and O125–H126 parted too. The energies include that."]}}, {"sort": "addition of the face's O–H to its oxo ligand", "equation": "O–H* + MoO₂Cl₂ → O–MoOCl₂(OH)*", "reacting_bonds": {"where_the_path's_search_began": "at an OH bonded to one Ga, with that group's own hydrogen", "bonds_to_form": ["H118–O134", "Mo133–O117"], "bonds_to_break": ["O117–H118"]}, "outcome": "One saddle was found on the path. At the path's start a proton had already moved. Driven back in DFT, that crossed a saddle at about -0.78 eV in r²SCAN+rVV10, which isn't clearly above the rest of the path.", "doubts": ["Some of these results are doubtful; see the notes after them."], "values": [{"quantity": "barrier, from the bound molecule to the highest saddle", "eV": {"r²SCAN+rVV10": 0.89, "HSE06-D3(BJ)": 0.83, "optB88-vdW": 0.67, "rev-vdW-DF2": 0.67, "ωB97M-V": 0.88}, "agreement": "The slab's 5 methods with dispersion span 0.22 eV, or 25% of r²SCAN+rVV10's value."}, {"quantity": "energy of the highest saddle, from the reactants apart", "eV": {"r²SCAN+rVV10": -0.74, "HSE06-D3(BJ)": -0.81, "optB88-vdW": -0.63, "rev-vdW-DF2": -0.47, "ωB97M-V": -0.59}, "agreement": "The slab's 5 methods with dispersion agree on the sign, and span 0.34 eV, or 46% of r²SCAN+rVV10's value."}, {"quantity": "reaction energy with all the products on the surface, from the reactants apart", "eV": {"r²SCAN+rVV10": -0.96, "HSE06-D3(BJ)": -1.03, "optB88-vdW": -0.84, "rev-vdW-DF2": -0.68, "ωB97M-V": -0.78}, "agreement": "The slab's 5 methods with dispersion agree on the sign, and span 0.35 eV, or 36% of r²SCAN+rVV10's value."}], "states": [{"state": "the saddle", "is": "a saddle", "energy_eV": -0.74, "lengths_Å": {"H118–O134": 0.99, "Mo133–O117": 2.92, "O117–H118": 1.76}, "angles_deg": {"O117–H118–O134": 135, "H118–O117–Mo133": 55}, "imaginary_wavenumber_per_cm": 30, "bonded_neighbours_Å": {"O117": "H119 0.98, Ga90 1.84", "H118": "O134 0.99", "Mo133": "O135 1.66, O127 1.81, O134 1.88, Cl136 2.35, Cl137 2.44", "O134": "H118 0.99, Mo133 1.88"}, "bader_charges_e": {"O117": -1.3, "H118": 0.65, "Mo133": 2.63, "O134": -1.09, "sum over the atoms from the gas": -0.29}, "gap_eV": {"r²SCAN+rVV10": 2.52, "HSE06-D3(BJ)": 3.49}, "dipole_e_Å": -1.93, "other_bonds_since_the_reactants": "O111–H123, O117–H119, O127–Mo133 and H128–O129 formed, and O113–H119, O122–H123 and O127–H128 parted"}, {"state": "the path's end", "is": "a minimum", "energy_eV": -0.96, "lengths_Å": {"H118–O134": 0.98, "Mo133–O117": 2.33, "O117–H118": 2.28}, "bonded_neighbours_Å": {"O117": "H119 0.99, Ga90 1.85, Mo133 2.33", "H118": "O134 0.98", "Mo133": "O135 1.67, O127 1.83, O134 1.89, O117 2.33, Cl136 2.32, Cl137 2.60", "O134": "H118 0.98, Mo133 1.89"}, "bader_charges_e": {"O117": -1.31, "H118": 0.64, "Mo133": 2.68, "O134": -1.1, "sum over the atoms from the gas": -0.26}, "gap_eV": {"r²SCAN+rVV10": 2.76, "HSE06-D3(BJ)": 3.68}, "dipole_e_Å": -1.92, "other_bonds_since_the_reactants": "O111–H123, O117–H119, O127–Mo133 and H128–O129 formed, and O113–H119, O122–H123 and O127–H128 parted"}], "notes_on_the_results": {"doubts": ["By the path's start, O113–H119, O122–H123 and O127–H128 parted too. The energies include that."]}}], "rates": {"about": "Rates are by transition-state theory, from each named method's energies on r²SCAN+rVV10's structures, with a value for each temperature. The spread is the range of the methods' logarithms. rev-vdW-DF2 and optB88-vdW are close kin, so their agreement shows little. Gases are ideal, with their translation, rigid rotation, symmetry number and spin. Calculated vibrations are r²SCAN+rVV10's harmonic ones, of the whole molecule and of the surface's light atoms that it engages. A small imaginary one counts as real, and any under 50 cm⁻¹ is raised to that. Estimated vibrations come from a rule of ours, which turns a gas's rigid motions into soft vibrations and is fitted to calculated ones, so their prefactors are only typical ones. On 919 calculated states, most of them outside that fit, it misses the free energy's thermal part by 12% on average (about 13-fold in a rate at 280 °C), and by far more with bulky ligands, so it's shifted to match a like calculated state where there is one. Every site is taken to cover 0.2 nm², to match the calculated one, to ignore its neighbours and to trap each molecule that strikes it while it's empty. Desorption follows from that by detailed balance. “At once” marks a constant over kT/h, about 10¹³ s⁻¹, where this theory fails and no spread is given. A reaction's rate is how fast an unreacted site is converted for good, if that were its only reaction. A product can fall back until its by-product leaves, or until a further step uses it up, which is assumed to take a second. Only the time that a site spends unreacted is counted, so a rate can exceed that step's. The rate includes the wait for a molecule, so it can't exceed the collisions, and methods that all reach that limit may still differ on the barrier. Tunnelling, other conformers and a weakly bound molecule's free gliding are left out, so the spread isn't the whole error. These are single steps on an ideal face, and not rates of growth.", "celsius": [150, 250, 350, 450], "gas_pressure_Pa": 10, "log10_collisions_with_a_site_per_second": [4.3, 4.2, 4.2, 4.1], "the_whole_molecule": {"vibrations": "calculated", "entropy_of_adsorption_J_per_mol_K_at_250_C_and_1_bar": -223, "desorption": {"log10_prefactor_per_second_at_250_C": 19.6, "arrhenius_activation_energy_eV_at_250_C": {"r²SCAN+rVV10": 1.58, "rev-vdW-DF2": 1.09, "optB88-vdW": 1.25, "HSE06-D3(BJ)": 1.58, "ωB97M-V": 1.41}, "log10_rate_constant_per_second": {"r²SCAN+rVV10": [0.8, 4.4, 6.9, 8.6], "rev-vdW-DF2": [6.7, 9.2, 10.8, 12.0], "optB88-vdW": [4.7, 7.6, 9.5, 10.9], "HSE06-D3(BJ)": [0.8, 4.4, 6.8, 8.6], "ωB97M-V": [2.8, 6.1, 8.2, 9.8], "spread": [5.9, 4.8, 4.0, 3.4]}}, "log10_share_of_sites_taken_if_it_did_not_react": {"r²SCAN+rVV10": [0.0, -0.4, -2.7, -4.5], "rev-vdW-DF2": [-2.4, -4.9, -6.7, -7.9], "optB88-vdW": [-0.6, -3.4, -5.3, -6.7], "HSE06-D3(BJ)": [0.0, -0.4, -2.7, -4.4], "ωB97M-V": [0.0, -1.9, -4.0, -5.6], "spread": [2.4, 4.5, 4.0, 3.5]}}, "reactions": [{"equation": "O–H* + MoO₂Cl₂ → O–MoO₂Cl* + HCl", "vibrations": "calculated", "over_its_transition_state_from_the_bound_molecule": {"log10_prefactor_per_second_at_250_C": 12.6, "arrhenius_activation_energy_eV_at_250_C": {"r²SCAN+rVV10": 0.98, "rev-vdW-DF2": 0.9, "optB88-vdW": 0.94, "HSE06-D3(BJ)": 0.98, "ωB97M-V": 1.12}, "log10_rate_constant_per_second": {"r²SCAN+rVV10": [0.9, 3.2, 4.7, 5.8], "rev-vdW-DF2": [1.9, 4.0, 5.4, 6.4], "optB88-vdW": [1.5, 3.6, 5.1, 6.1], "HSE06-D3(BJ)": [1.0, 3.2, 4.8, 5.8], "ωB97M-V": [-0.7, 1.9, 3.6, 4.8], "spread": [2.6, 2.1, 1.8, 1.6]}}, "log10_reverse_rate_constant_per_second": {"r²SCAN+rVV10": [10.1, 10.6, 10.9, 11.2], "rev-vdW-DF2": [10.1, 10.6, 10.9, 11.2], "optB88-vdW": [9.9, 10.5, 10.8, 11.1], "HSE06-D3(BJ)": [9.5, 10.1, 10.6, 10.9], "ωB97M-V": [9.2, 9.9, 10.4, 10.7], "spread": [0.9, 0.7, 0.5, 0.5]}, "desorption_of_its_by_product": {"log10_prefactor_per_second_at_250_C": 15.6, "arrhenius_activation_energy_eV_at_250_C": {"r²SCAN+rVV10": 0.35, "optB88-vdW": 0.32, "HSE06-D3(BJ)": 0.34, "ωB97M-V": 0.31}, "log10_rate_constant_per_second": {"r²SCAN+rVV10": [11.4, 12.2, 12.8, 13.1], "rev-vdW-DF2": [12.5, "at once", "at once", "at once"], "optB88-vdW": [11.8, 12.5, 13.0, "at once"], "HSE06-D3(BJ)": [11.6, 12.3, 12.9, "at once"], "ωB97M-V": [11.9, 12.6, 13.1, "at once"], "spread": [1.1, null, null, null]}}, "log10_chance_that_a_colliding_molecule_reacts_before_it_leaves": {"r²SCAN+rVV10": [-0.3, -1.3, -2.2, -2.8], "rev-vdW-DF2": [-4.8, -5.2, -5.5, -5.6], "optB88-vdW": [-3.3, -4.0, -4.5, -4.8], "HSE06-D3(BJ)": [-0.2, -1.2, -2.1, -2.7], "ωB97M-V": [-3.5, -4.2, -4.6, -4.9], "spread": [4.6, 4.0, 3.4, 2.9]}, "log10_rate_per_site_per_second_if_it_were_the_only_reaction": {"r²SCAN+rVV10": [0.9, 2.7, 2.0, 1.3], "rev-vdW-DF2": [-0.5, -1.0, -1.3, -1.5], "optB88-vdW": [0.9, 0.2, -0.3, -0.6], "HSE06-D3(BJ)": [1.0, 2.8, 2.1, 1.4], "ωB97M-V": [-0.7, 0.0, -0.5, -0.8], "spread": [1.7, 3.8, 3.4, 2.9]}}, {"equation": "O–H* + MoO₂Cl₂ → O–MoOCl₂(OH)*", "note": "By r²SCAN+rVV10 at 150 °C its product mostly falls back, so its rate rests on the assumed further step, and would be higher if that is quicker.", "vibrations": "calculated and estimated", "over_its_transition_state_from_the_bound_molecule": {"log10_prefactor_per_second_at_250_C": 12.6, "log10_rate_constant_per_second": {"r²SCAN+rVV10": [2.9, 4.7, 6.0, 6.9], "rev-vdW-DF2": [5.5, 6.8, 7.8, 8.4], "optB88-vdW": [5.5, 6.8, 7.8, 8.4], "HSE06-D3(BJ)": [3.6, 5.3, 6.5, 7.3], "ωB97M-V": [3.0, 4.9, 6.1, 7.0], "spread": [2.6, 2.1, 1.8, 1.5]}}, "log10_rate_per_site_per_second_if_it_were_the_only_reaction": {"r²SCAN+rVV10": [-7.1, -6.3, -7.7, -8.8], "rev-vdW-DF2": [-7.1, -8.8, -10.0, -10.8], "optB88-vdW": [-5.3, -7.2, -8.6, -9.7], "HSE06-D3(BJ)": [-6.4, -5.6, -7.1, -8.4], "ωB97M-V": [-7.3, -7.8, -9.1, -10.1], "spread": [2.0, 3.2, 2.9, 2.4]}}]}, "notes_on_the_results": {"doubts": ["The face has rearranged under the bound molecule, in that 1 of its Ga–O and 3 of its O–H bonds parted. The binding includes that, and no barrier to it was searched for."]}, "run_times": ["placing of the adsorbate's starts, by geometry alone: 4 s on 4 vCPUs (Intel Xeon).", "relaxations with a learned potential, and not DFT, 2 runs (137 atoms): 1 to 31 s each on one shared H100.", "anneals by molecular dynamics, and relaxations with a learned potential, and not DFT, 3 runs (135 to 137 atoms): 45 to 70 s each on one shared H100.", "search for poses with the learned potential PET-MAD-S 1.6.0 and D3 (137 atoms): 1,781 s on 16 vCPUs (AMD EPYC).", "r²SCAN+rVV10 relaxation, with the learned potential PET-MAD choosing the steps, 13 runs (132 to 137 atoms): 115 to 1,240 s each on 16 vCPUs (AMD EPYC, Intel Xeon).", "r²SCAN+rVV10 single point, with a search for lower electronic states, 14 runs (132 to 137 atoms): 129 to 743 s each on 16 vCPUs (AMD EPYC, Intel Xeon).", "r²SCAN+rVV10 relaxation of a molecule in the DFT code, with the learned potential PET-MAD choosing the steps, 2 runs (2 to 5 atoms): 22 to 23 s each on 8 vCPUs (AMD EPYC).", "r²SCAN+rVV10 single point of a molecule in the DFT code, with a search for lower electronic states, 2 runs (2 to 5 atoms): 21 to 33 s each on 8 vCPUs (AMD EPYC).", "search for the step's paths with the learned potential PET-MAD and D3(BJ), 2 runs (137 atoms): 5,580 to 8,579 s each on 16 vCPUs (AMD EPYC).", "first guesses at the step's saddles with the learned potential PET-MAD and D3(BJ), 2 runs (137 atoms): 450 to 973 s each on 16 vCPUs (AMD EPYC).", "searches for saddles and their ends with a learned potential, and not DFT, 6 runs (137 atoms): 35 to 730 s each on one shared H100.", "turning groups about their bonds, with no energies, 2 runs: 2 to 3 s each on 4 vCPUs (AMD EPYC).", "checks of the proposed structures with the learned potential PET-MAD and D3(BJ), 2 runs (137 atoms): 755 to 843 s each on 8 vCPUs (AMD EPYC).", "r²SCAN+rVV10 search for saddles and their ends in the DFT code, with the learned potential PET-MAD choosing the steps, 2 runs (137 atoms): 1,713 to 5,523 s each on 32 vCPUs (AMD EPYC, Intel Xeon).", "rev-vdW-DF2 single point of a molecule in the DFT code, with a search for lower electronic states, 2 runs (2 to 5 atoms): 16 s each on 8 vCPUs (AMD EPYC).", "optB88-vdW single point of a molecule in the DFT code, with a search for lower electronic states, 2 runs (2 to 5 atoms): 15 to 16 s each on 8 vCPUs (AMD EPYC).", "HSE06-D3(BJ) single point of a molecule in the DFT code, with a search for lower electronic states, 2 runs (2 to 5 atoms): 16 to 23 s each on 8 vCPUs (AMD EPYC).", "ωB97M-V single point of a molecule in the DFT code, with a search for lower electronic states, 2 runs (2 to 5 atoms): 36 to 38 s each on 8 vCPUs (AMD EPYC).", "rev-vdW-DF2 single point, with a search for lower electronic states, 2 runs (132 to 137 atoms): 125 to 233 s each on 16 vCPUs (AMD EPYC).", "optB88-vdW single point, with a search for lower electronic states, 2 runs (132 to 137 atoms): 203 to 318 s each on 16 vCPUs (Intel Xeon).", "HSE06-D3(BJ) single point, with a search for lower electronic states, 2 runs (132 to 137 atoms): 1,223 to 2,026 s each on 16 vCPUs (AMD EPYC, Intel Xeon).", "ωB97M-V single point, with a search for lower electronic states (132 atoms): 4,009 s on 16 vCPUs (Intel Xeon).", "rev-vdW-DF2 single points on 3 structures in the DFT code, with a search for lower electronic states (137 atoms): 518 s on 16 vCPUs (Intel Xeon).", "optB88-vdW single points on 3 structures in the DFT code, with a search for lower electronic states (137 atoms): 428 s on 16 vCPUs (AMD EPYC).", "HSE06-D3(BJ) single points on 3 structures in the DFT code, with a search for lower electronic states (137 atoms): 3,990 s on 16 vCPUs (AMD EPYC).", "a run of the DFT code that needed more memory, 3 runs (135 to 137 atoms): 1,202 to 2,762 s each on 16 vCPUs (AMD EPYC, Intel Xeon).", "ωB97M-V single points on 3 structures in the DFT code, with a search for lower electronic states (137 atoms): 5,727 s on 32 vCPUs (AMD EPYC).", "rev-vdW-DF2 single points on 4 structures in the DFT code, with a search for lower electronic states (137 atoms): 1,644 s on 16 vCPUs (Intel Xeon).", "optB88-vdW single points on 4 structures in the DFT code, with a search for lower electronic states (137 atoms): 1,095 s on 16 vCPUs (Intel Xeon).", "HSE06-D3(BJ) single points on 4 structures in the DFT code, with a search for lower electronic states (137 atoms): 9,408 s on 16 vCPUs (Intel Xeon).", "ωB97M-V single points on 4 structures in the DFT code, with a search for lower electronic states (137 atoms): 10,807 s on 32 vCPUs (Intel Xeon).", "r²SCAN+rVV10 force constants by finite differences in the DFT code, 10 runs (132 to 137 atoms): 1,419 to 4,218 s each on 16 vCPUs (AMD EPYC, Intel Xeon).", "r²SCAN+rVV10 force constants by finite differences in the DFT code, 2 runs (2 to 5 atoms): 65 to 143 s each on 8 vCPUs (AMD EPYC, Intel Xeon).", "ωB97M-V single point, with a search for lower electronic states (137 atoms): 2,091 s on 32 vCPUs (Intel Xeon).", "r²SCAN+rVV10 search for saddles and their ends in the DFT code, with the learned potential PET-MAD choosing the steps, 4 runs (137 atoms): 6,587 to 15,146 s each on 16 vCPUs (Intel Xeon)."]}